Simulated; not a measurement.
{"formula": "Na4PuMo4O16", "space_group": "I4_1/a", "property": "effective masses", "method": {"name": "r²SCAN without spin–orbit coupling or phonons, as the bare bands' conductivity masses, averaged over each edge's carriers at 300 K", "program": "The DFT code and BoltzTraP2 26.3.1"}, "notes": ["A carrier's mass is the harmonic mean over directions.", "The distance to the next band is the least at one k-point, among the states within 0.1 eV of the edge.", "The masses are averaged over magnetic domains.", "The moments are held in their order, which a real crystal may have lost at 300 K. Another order, even of nearly the same energy, can halve or double a heavy mass.", "Values are capped at 50 mₑ. A heavier mass is only rough, and the interpolation's noise can make it far too light.", "In reality an actinide's 5f bands are much changed by spin–orbit coupling and by correlation, which are left out, so the figures for any edge that is made of them are only a rough guide.", "Coordinates of k are in the reciprocal axes of the conventional cell.", "The remaining notes are on the crystal's structure and ground state.", "A partly filled 5f shell has several states in r²SCAN, and a calculation can end in one that is up to 0.1 eV per atom above the lowest, with another gap and another ranking of the magnetic orders.", "r²SCAN puts the filled 5f levels of plutonium too high and the empty ones too low, so the real gap may be much wider than r²SCAN's, as it was by 1.5 to 2 eV in our tests of three dioxides.", "With spin–orbit coupling a gap in r²SCAN is usually too narrow, so it needn't be nearer the real one than the gap without.", "r²SCAN can choose the wrong magnetic order, or give one to a crystal that really has none."], "caution": "Some of these results are doubtful; see the notes after them.", "structure": {"origin_choice": 2, "cell": {"a": 11.323, "c": 11.664}, "sites": [["Na", "16f", 0.1167, 0.0298, 0.346], ["Pu", "4a", 0, 0.25, 0.125], ["Mo", "16f", 0.0896, 0.0679, 0.8719], ["O", "16f", 0.0406, 0.4059, 0.7982], ["O", "16f", 0.0603, 0.364, 0.2812], ["O", "16f", 0.0844, 0.4251, 0.0558], ["O", "16f", 0.1789, 0.4569, 0.4748]], "relaxed_in": "r²SCAN", "starting_structure": "a calculated one from the Materials Project"}, "values": {"electron_mass_mₑ": "over 50", "electron_masses_by_direction_mₑ": {"in the ab plane": "over 50", "along c": "over 50"}, "electron_density_of_states_mass_mₑ": 24, "effective_density_of_conduction_states_at_300_K_per_cm3": 2.9e+21, "conduction_bottom_at": "zone-boundary point k = (0, 0, 1)", "distance_to_the_next_conduction_band_of_its_spin_eV": 0.04, "hole_mass_mₑ": "over 50", "hole_masses_by_direction_mₑ": {"in the ab plane": "over 50", "along c": "over 50"}, "hole_density_of_states_mass_mₑ": 20, "effective_density_of_valence_states_at_300_K_per_cm3": 2.2e+21, "valence_top_at": "zone-boundary point k = (0.5, 0.5, 0)", "distance_to_the_next_valence_band_of_its_spin_eV": 0.05}, "ground_state": {"method": "r²SCAN", "program": "dft", "energy_above_hull_meV_per_atom": 0, "magnetic_order": "antiferromagnetic", "kind_of_order_is_decided_in_this_method": false}, "notes_on_the_results": {"notes": ["The conduction band comes within 0.02 eV of its bottom at the zone-boundary point k = (0.5, 0.5, 0) too.", "Electrons, whose edge lies at the zone-boundary point k = (0, 0, 1): 1800 mₑ in the ab plane and 2400 along c, with a harmonic mean of 2000. Their band comes within 0.02 eV of that edge at the zone-boundary point k = (0.5, 0.5, 0), where the gap counts as direct. Their density-of-states mass, with all bands and valleys, is 23.9 mₑ. At the edge's own wavevector, the next band of its spin lies 0.04 eV higher. Among the states within 0.1 eV of the edge, that vertical distance is no smaller.", "Holes, whose edge lies at the zone-boundary point k = (0.5, 0.5, 0): 350 mₑ in the ab plane and 400 along c, with a harmonic mean of 370. Their density-of-states mass, with all bands and valleys, is 19.5 mₑ. At the edge's own wavevector, the next band of its spin lies 0.11 eV lower. Among the states within 0.1 eV of the edge, that vertical distance falls to about 0.05 eV.", "The gap of these bands, 1.77 eV, is well under HSE06's, 3.46, so their edges may be other states than the real ones, or have other shapes.", "The remaining notes are on the crystal's structure and ground state.", "The ground state's moments on plutonium are the spins alone, without the orbital moments that spin–orbit coupling brings. The real moments on plutonium, and their order, may be quite different, or they may vanish.", "The magnetic order is undecided, since the lowest states are too close to rank with confidence.", "The gap depends on the order: in r²SCAN and on the same k-points, another state, with a net moment of 4.0 μB per formula unit, has a gap that is 0.12 eV narrower.", "A distortion to a lower symmetry strains the crystal by up to 0.8% and shifts atoms by up to 0.04 Å, which is averaged out in the structure that is given.", "The ground state's band edges weren't searched for again with spin–orbit coupling, so its gap with that may be too wide."], "on_the_method": {"known_error": "We have no test on magnets or on bands as narrow as its electrons' and holes', whose masses depend strongly on the functional, and whose real carriers often hop as small polarons."}}, "run_times": {"this_property": ["r²SCAN single point with band energies, 7 runs (50 atoms, 60 k-points, spin-polarised): from 6.0 min (bands at 1 k-point) to 15 min (bands at 160 k-points) on 16 vCPUs (AMD EPYC), summing to 74 min.", "BoltzTraP2, band interpolation and Boltzmann transport (50 atoms, 16 bands, 23 irreducible k-points): 4 s on 4 vCPUs (AMD EPYC).", "Together these used 20 vCPU-hours."]}}